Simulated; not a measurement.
{"formula": "Sc3VO", "space_group": "P4/mmm", "property": "Bader charges", "method": {"name": "r²SCAN, with Bader's analysis of the density", "program": "our DFT code", "known_error": "In our tests on over 100 crystals, our DFT code's and VASP's mean charges of an element differed by 0.01 e in the median, and by about 0.3 e at most, in perchlorates, where our DFT code's match a calculation with all the electrons."}, "notes": ["A Bader charge is not an oxidation state: in a salt it's usually smaller, and in an alloy it also counts how the atoms share the space.", "Our own script averages the atoms' charges, and gives any maximum of the density on a bond between two like atoms of a non-metal or metalloid to those atoms.", "Electrons between the atoms, as in an electride, count as an atom's unless the density has a maximum there.", "The remaining notes are on the crystal's structure and ground state.", "r²SCAN can give a metal moments that are too large, or that the real one lacks, and can choose the wrong order."], "caution": "The crystal's structure or ground state is in some doubt; see the notes after the results.", "structure": {"cell": {"a": 4.579, "c": 4.189}, "sites": [["Sc", "1a", 0, 0, 0], ["Sc", "2e", 0, 0.5, 0.5], ["V", "1c", 0.5, 0.5, 0], ["O", "1b", 0, 0, 0.5]], "relaxed_in": "r²SCAN", "starting_structure": "a calculated one from the Alexandria database"}, "values": {"mean_charges_e": {"Sc": 1.19, "V": -2.01, "O": -1.57}, "mean_basin_volumes_Å3": {"Sc": 13.8, "V": 34.2, "O": 12.2}}, "ground_state": {"method": "r²SCAN", "program": "our DFT code", "energy_above_hull_meV_per_atom": 66, "magnetic_order": "antiferromagnetic"}, "notes_on_the_results": {"notes": ["The remaining notes are on the crystal's structure and ground state.", "The crystal's relaxation began in space group Pm-3m with 5 atoms in the primitive cell, and didn't keep that symmetry.", "Against the structure on which the magnetic orders were first compared, the lowest one's relaxation strains the crystal by up to 5.3%."]}, "run_times": {"this_property": ["Our DFT code, r²SCAN single point with Bader charges (10 atoms, 486 k-points, spin-polarised): 36 s on 4 vCPUs (AMD EPYC)."]}}